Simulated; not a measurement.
{"formula": "MgAgSb", "space_group": "I-4c2", "property": "point defect", "of": {"defect": "interstitial H"}, "method": {"name": "r²SCAN supercell at one k-point, searched from several starting structures in PBEsol, corrected for its size, and set against HSE06's band edges", "program": "VASP 6.6.1, with our DFT code for the band edges and the permittivity, and pydefect 0.10.1 for the correction", "known_error": "Hydrogen's levels were 0.07 eV from measured ones on average in eight semiconductors; formation energies were 0.5 eV off for Schottky and Frenkel pairs, nearly all in halides, and a like calculation of neutral oxygen vacancies was 0.8 eV off."}, "notes": ["Charges from +1 to −1 were calculated, in a supercell of 96 atoms whose images lie 13.0 Å apart. There, at one mean-value k-point, away from Γ, VASP relaxed eleven defect structures with PBEsol, and then, with r²SCAN, the best at each charge that the defect held. A relaxation stops, often at its first step in the second functional, once it is predicted to gain under 4 meV more in the first or 8 meV in the second, and that gain is counted. One that runs out of steps may have up to 50 meV left. The size correction (after Kumagai and Oba) uses a static permittivity of 31 to 32 by axis.", "H₂ is taken as no richer than at 1000 K and 1 bar, and all else is at 0 K."], "caution": "Some of these results are doubtful; see the notes after them.", "values": {"host_band_gap_eV": 0.3, "stable_charges": [1, -1], "further_charges_may_be_stable": true, "transition_levels": [{"charges": "+1/-1", "above_valence_band_eV": 0.27, "below_conduction_band_eV": 0.02}], "formation_energy_with_fermi_level_at_valence_band_top_eV": {"+1": 1.6, "-1": 2.15}, "formation_energy_with_fermi_level_in_mid_gap_eV": 1.74, "growth_for_these_energies": {"favours_the_defect": "most", "chemical_potentials_from_elements_at_0_K_eV": {"H": -0.71}, "in_equilibrium_with": ["H₂ gas at 1000 K and 1 bar"]}}, "structure": {"cell": {"a": 9.221, "c": 12.653}, "sites": [["Mg", "16i", 0.0276, 0.2809, 0.1133], ["Ag", "4a", 0, 0, 0.25], ["Ag", "4b", 0, 0, 0], ["Ag", "8e", 0.2801, 0.2801, 0.25], ["Sb", "16i", 0.0267, 0.2661, 0.3832]], "relaxed_in": "r²SCAN", "starting_structure": "a measured one from the Crystallography Open Database"}, "ground_state": {"method": "r²SCAN", "program": "our DFT code", "energy_above_hull_meV_per_atom": 23, "magnetic_order": "none"}, "notes_on_the_results": {"notes": ["Aligned by the mean electrostatic potential, HSE06's valence-band top lies 0.17 eV below r²SCAN's, and its conduction-band bottom 0.10 eV below r²SCAN's, whose gap is 0.22 eV with the supercell's settings. These values leave out spin–orbit coupling, which hardly changes the ground state's gap. Unless it is said below, a deep level stays put while those edges move, so its depth changes by that edge's shift.", "The level (+1/−1) takes more than one electron at once, but there the charge 0 lies 0.02 eV higher by a hydrogen-like estimate, so near that a negative U isn't shown.", "At a charge of +1, it has 1 Sb at 1.85 Å, 1 Ag at 1.94 Å and 1 Mg at 2.05 Å. At a charge of −1, it has 2 Mg at 1.80 Å.", "The level (+1/−1) lies so near the conduction-band bottom that the charge −1 may not be stable. Only its likeliest places were calculated, so a lower one may have been missed. Only the nearest neighbours are listed, so longer bonds may be left out.", "Another form of this crystal is 3 meV per atom lower, so this one may be unstable to a distortion that this supercell can't hold.", "The remaining notes are on the crystal's structure and ground state.", "In r²SCAN, a gap as narrow as this crystal's is often half the real one, or less."]}, "run_times": {"this_property": ["Our DFT code, r²SCAN single point (24 atoms, 16 k-points): 24 s on 4 vCPUs (Intel Xeon).", "Our DFT code, HSE06 single point with band energies, 3 runs (24 atoms, 3×3×3 k-mesh): from 3.2 min (bands at 4 k-points) to 5.4 min (bands at 10 k-points) on 32 vCPUs (Intel Xeon), summing to 14 min.", "Our DFT code, r²SCAN single point with band energies (24 atoms, 75 k-points, bands at 4 k-points): 71 s on 4 vCPUs (Intel Xeon).", "Our DFT code, r²SCAN DFPT Γ-point phonons, permittivity and Born charges with their ground state (24 atoms, 75 k-points, 8×8×8 k-mesh for the density and further k-points of its own for the field's response): 21 min on 16 vCPUs (Intel Xeon).", "pydefect, finite-size charge corrections, 11 runs: 1 to 2 s each on 4 vCPUs (AMD EPYC), summing to 14 s.", "Its runs, timed or not, include those on the perfect crystal, and any on an element, but not those behind its hull of competing phases."]}}